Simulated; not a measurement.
{"kind": "a ferroelectric domain wall's energy and its barrier to moving", "material": "GaN", "phase": "wurtzite (P6₃mc), whose non-polar parent has flat hexagonal layers. That phase is assumed, and needn't be the stable one, nor switch in practice", "condition": "a bulk crystal strained across its polar axis, by +1% in both directions, with c relaxed, as in a film", "wall": "180° wall on (31-40), an IDB* with a kink every 3½ cells, whose step moves those kinks", "method": "Plane-wave PAW DFT at 0 K, with no applied field and no zero-point energy, in our DFT code, whose builds are named with the runs below. The main method is r²SCAN+rVV10, on whose forces the structures were relaxed. The periodic cell has 140 sites and two walls, and is 27 Å long. Its first two vectors are the single domain's, and its third was free, under that domain's own stress, so that the energies are enthalpies. The two domains were joined at a plane and relaxed, from 3 starts. The learned potential PET-MAD then relaxed 15 shaken or shifted copies of one wall, and found no other low form that passed our tests. The step is a climbing elastic band of 7 images, on which one wall moves by 0.77 Å to its next like place, everywhere at once. PET-MAD relaxed 4 starting paths, and DFT 1 of them, with steps that the potential proposed. All that was done again in r²SCAN and PBEsol, each from its own relaxed crystal. The values in LDA and HSE06 are single points on the main method's structures, stretched to each one's own lattice, which tend to agree better than separate relaxations would. Our DFT code's energies are on a 4×2×1 k-mesh through Γ, where the relaxations had it shifted, at a cutoff of 540 eV (510 in HSE06). Its search for lower electronic states was on for each of those points, which were closed shells, without spin. A real wall moves far more easily, by small nuclei and with the help of heat.", "numerical_checks": "In a few early wurtzites and PbTiO₃, VASP's wall energies and barriers on the same structures lay within 3% of these. In 19 walls a search three times as wide changed no energy by over 0.1%, and lowered no barrier by over 3.4 mJ/m² (7%). In short cells of 17 wurtzites and PbTiO₃ the RPA's wall energies lay 3 to 14% over r²SCAN's, and its barriers within 9%. In AgI, CuI and CuBr its energies were 25 to 290% higher, and its barriers up to 41%. In nine fluorites its energies lay within 3%, but for the Pbca wall's, which were about 10 mJ/m² (35 to 71%) lower, and its barriers were up to 54% higher. In longer cells GaN's values moved by under 1%, and the energy and barrier of PbTiO₃'s 90° wall by 1.5 and 11%.", "series": ["The 180° wall on (31-40), an IDB* with a kink every 3½ cells, whose step moves those kinks, in bulk GaN that is strained across its polar axis, changing the biaxial strain"], "lab_check": "No measured barrier or binding energy was found, nor any directly measured wall energy, so those are unchecked. The main method met five of six marks on walls' structure and gap, which were set beforehand. At GaN's (10-10) wall one domain's Ga layers lie 7.5 pm along c from the other's N layers, against a measured 8 ± 1 (7% less), and the wall expands by 4.7 pm, against 0 ± 4, which is the miss (1.7% of the planes' spacing; Labat et al., doi:10.1021/acsnano.5b03857). That plane is lower than (11-20), as is seen. The gap there is unchanged within 0.4%, where luminescence suggests a fall of 0.55% (arXiv:1607.04036). That met its mark only barely, so small changes of a gap shouldn't be trusted. In GaN with 31% Sc, the steps between facing columns are 2% larger for the metals, and 15% smaller for N, than those imaged in a film that its authors modelled at that share (arXiv:2312.08645).", "wall_energy_mJ_per_m2": {"r²SCAN+rVV10": 358.7, "r²SCAN": 337.8, "PBEsol": 334.0, "LDA": 364.5, "HSE06": 326.6}, "barrier_to_one_step_mJ_per_m2": {"r²SCAN+rVV10": 142.3, "r²SCAN": 141.7, "PBEsol": 136.1, "LDA": 144.7, "HSE06": 142.1}, "agreement": "The methods agree on the sign of the wall's energy, and span 10% of the largest value. The methods agree on the sign of the barrier, and span 6% of the largest value.", "frame": "The wall lies in the xy plane, with the domain A above it and B below, and a step moves it upwards, so that B grows. From the non-polar parent, A's cations are shifted against its anions towards +x, and B's towards −x, and at a 90° wall both towards +z as well. A row is a line of atoms along x.", "in_r²SCAN+rVV10": {"single_domain": {"lattice_Å": {"a": 3.209, "c": 5.149}, "tensile_stress_GPa": {"a": 4.4, "c": 0.0}, "change_of_polarisation_as_the_wall_passes_by_Berry_phases_µC_per_cm2": 260.7}, "expansion_across_the_wall_pm": 5, "offset_of_A's_cation_lattice_from_B's_along_x_and_y_pm": [70, 0], "rows_across_the_wall": {"columns": "element, height above the wall (Å), shift along x (Å) from the middle of its three anions in the basal plane and the two along c", "rows": ["Ga -6.3 -0.622", "Ga -6.0 -0.622", "Ga -5.5 -0.622", "Ga -5.3 -0.621", "Ga -4.8 -0.625", "Ga -4.5 -0.621", "Ga -4.0 -0.627", "Ga -3.7 -0.623", "Ga -3.2 -0.626", "Ga -3.0 -0.622", "Ga -2.4 -0.625", "Ga -2.2 -0.620", "Ga -1.7 -0.494", "Ga -1.4 -0.622", "Ga -0.9 -0.495", "Ga -0.6 -0.492", "Ga -0.1 -0.493", "Ga 0.1 0.493", "Ga 0.6 0.492", "Ga 0.9 0.495", "Ga 1.4 0.622", "Ga 1.7 0.494", "Ga 2.2 0.620", "Ga 2.4 0.625", "Ga 3.0 0.622", "Ga 3.2 0.626", "Ga 3.7 0.623", "Ga 4.0 0.627", "Ga 4.5 0.620", "Ga 4.8 0.625", "Ga 5.3 0.621", "Ga 5.5 0.622", "Ga 6.0 0.622", "Ga 6.3 0.622", "Ga 6.8 0.622"]}, "bonds_and_charges": {"about": "An ion's neighbours are the counter-ions within 1.27 times the mean of its three shortest bonds.", "in_a_domain": {"Ga": {"ions_by_number_of_neighbours": {"4": 2}, "shortest_mean_longest_bond_Å": [1.952, 1.954, 1.954], "least_and_most_Bader_charge": [1.66, 1.66]}, "N": {"least_and_most_Bader_charge": [-1.66, -1.66]}}, "within_2.9_Å_of_the_wall": {"Ga": {"ions_by_number_of_neighbours": {"4": 14}, "shortest_mean_longest_bond_Å": [1.918, 1.949, 1.983], "least_and_most_Bader_charge": [1.66, 1.68]}, "N": {"least_and_most_Bader_charge": [-1.68, -1.66]}}, "the_same_at_the_top_of_the_step": {"Ga": {"ions_by_number_of_neighbours": {"3": 1, "4": 14}, "shortest_mean_longest_bond_Å": [1.899, 1.946, 2.045], "least_and_most_Bader_charge": [1.64, 1.68]}, "N": {"least_and_most_Bader_charge": [-1.7, -1.66]}}}, "step": {"wall's_area_in_the_cell_Å2": 59.6, "images'_energies_meV": [0, 199, 461, 529, 449, 529, 462, 200, 0], "share_of_the_step's_dipole_by_formal_charges": [0.0, 0.12, 0.24, 0.34, 0.5, 0.66, 0.76, 0.88, 1.0], "furthest_move": "Ga, by 0.67 Å", "order": "The cell's 2 moving rows go one after another.", "field_that_would_tilt_every_image_below_the_start_to_first_order_MV_per_cm": 25.0}}, "in_r²SCAN": {"lattice_Å": {"a": 3.216, "c": 5.16}, "tensile_stress_GPa": {"a": 4.3, "c": 0.0}, "change_of_polarisation_as_the_wall_passes_by_Berry_phases_µC_per_cm2": 259.6}, "in_PBEsol": {"lattice_Å": {"a": 3.214, "c": 5.16}, "tensile_stress_GPa": {"a": 4.1, "c": 0.0}, "change_of_polarisation_as_the_wall_passes_by_Berry_phases_µC_per_cm2": 260.1}, "band_edges": {"about": "On the k-mesh, with the potentials lined up in the middles of the domains.", "r²SCAN+rVV10": {"gap_of_a_single_domain_eV": 2.264, "gap_of_the_cell_with_walls_eV": 2.236, "shifts_of_its_valence_and_conduction_edges_eV": [0.05, 0.02]}, "HSE06": {"gap_of_a_single_domain_eV": 3.1, "gap_of_the_cell_with_walls_eV": 3.076, "shifts_of_its_valence_and_conduction_edges_eV": [0.05, 0.02]}}, "structure_in_r²SCAN+rVV10": {"about": "The atoms within 5.5 Å of the plane where the domains were joined, in Å.", "cell": [[5.149, 0.0, 0.0], [0.0, 11.569, 0.0], [0.0, 6.674, 27.08]], "atoms": ["Ga -0.429 0.349 -5.289", "N 2.767 0.350 -5.291", "Ga 2.143 2.131 -4.784", "N 0.192 2.131 -4.779", "Ga -0.428 8.803 -4.518", "N 2.767 8.802 -4.521", "Ga 2.141 -0.989 -4.015", "N 0.192 -0.987 -4.007", "Ga -0.430 5.691 -3.753", "N 2.767 5.687 -3.752", "Ga 2.142 7.464 -3.241", "N 0.192 7.467 -3.234", "Ga -0.430 2.573 -2.976", "N 2.771 2.579 -2.985", "Ga 2.142 4.352 -2.464", "N 0.196 4.351 -2.469", "Ga -0.429 -0.539 -2.199", "N 2.775 -0.544 -2.214", "Ga 2.164 1.230 -1.735", "N 0.181 1.233 -1.723", "Ga -0.431 7.922 -1.428", "N 2.774 7.914 -1.441", "Ga 2.164 9.684 -0.956", "N 0.182 9.689 -0.946", "Ga -0.410 4.836 -0.689", "N 2.759 4.817 -0.689", "Ga 2.165 6.569 -0.180", "N 0.185 6.585 -0.170", "Ga 0.252 1.695 0.180", "N 2.232 1.679 0.171", "Ga 2.827 3.427 0.690", "N -0.342 3.446 0.689", "Ga 0.252 10.148 0.957", "N 2.235 10.143 0.947", "Ga 2.847 0.342 1.428", "N -0.358 0.350 1.441", "Ga 0.253 7.033 1.736", "N 2.236 7.031 1.723", "Ga 2.846 8.802 2.200", "N -0.358 8.807 2.215", "Ga 0.275 3.912 2.464", "N 2.221 3.913 2.470", "Ga 2.847 5.690 2.976", "N -0.354 5.684 2.985", "Ga 0.275 0.799 3.242", "N 2.225 0.796 3.235", "Ga 2.847 2.572 3.753", "N -0.350 2.577 3.752", "Ga 0.275 9.252 4.016", "N 2.225 9.250 4.008", "Ga 2.845 11.029 4.520", "N -0.351 11.031 4.522", "Ga 0.274 6.133 4.784", "N 2.225 6.132 4.779", "Ga 2.845 7.914 5.290", "N -0.351 7.913 5.293"]}, "run_times": ["r²SCAN+rVV10 relaxation of the unit cell in our DFT code, with starts or steps proposed by the learned potential PET-MAD, and its Berry phases, 2 runs (4 atoms): 25 to 31 s each on 8 vCPUs (AMD EPYC).", "r²SCAN+rVV10 relaxations and elastic bands of a clean wall in our DFT code, with starts or steps proposed by the learned potential PET-MAD (140 atoms): 1,688 s on 8 vCPUs (AMD EPYC).", "r²SCAN+rVV10 single points in our DFT code, with a search for lower electronic states (140 atoms): 215 s on 8 vCPUs (AMD EPYC).", "LDA relaxation of the unit cell in our DFT code, with starts or steps proposed by the learned potential PET-MAD, and its Berry phases, 2 runs (4 atoms): 28 to 34 s each on 8 vCPUs (AMD EPYC).", "LDA single points in our DFT code, with a search for lower electronic states (140 atoms): 128 s on 8 vCPUs (AMD EPYC).", "HSE06 relaxation of the unit cell in our DFT code, with starts or steps proposed by the learned potential PET-MAD, 2 runs (4 atoms): 22 to 28 s each on 8 vCPUs (AMD EPYC).", "HSE06 single points in our DFT code, with a search for lower electronic states (140 atoms): 62 s on one H200.", "r²SCAN relaxation of the unit cell in our DFT code, with starts or steps proposed by the learned potential PET-MAD, and its Berry phases, 2 runs (4 atoms): 25 to 27 s each on 8 vCPUs (AMD EPYC).", "r²SCAN relaxations and elastic bands of a clean wall in our DFT code, with starts or steps proposed by the learned potential PET-MAD (140 atoms): 2,321 s on 8 vCPUs (AMD EPYC).", "r²SCAN single points in our DFT code, with a search for lower electronic states (140 atoms): 167 s on 8 vCPUs (AMD EPYC).", "PBEsol relaxation of the unit cell in our DFT code, with starts or steps proposed by the learned potential PET-MAD, and its Berry phases, 2 runs (4 atoms): 22 to 23 s each on 8 vCPUs (AMD EPYC).", "PBEsol relaxations and elastic bands of a clean wall in our DFT code, with starts or steps proposed by the learned potential PET-MAD (140 atoms): 2,246 s on 8 vCPUs (AMD EPYC).", "PBEsol single points in our DFT code, with a search for lower electronic states (140 atoms): 129 s on 8 vCPUs (AMD EPYC)."]}